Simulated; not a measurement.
{"formula": "Rb2CuVS4", "space_group": "Fddd", "property": "the band gap in LAK, TASK, mTASK or HLE17, semilocal stand-ins for a hybrid", "method": {"name": "a meta-GGA made for gaps, starting from the crystal as relaxed in r²SCAN+rVV10", "program": "VASP 6.6.1", "settings": {"functional": "mTASK"}, "run_in": "mTASK", "in_general": "Each meta-GGA is self-consistent on the ground state's structure and magnetic order, without spin–orbit coupling. In our tests against measured gaps, mean errors for s–p semiconductors and wide-gap insulators were: TASK +0.1 and −0.5 eV, mTASK +0.4 and +0.5, LAK −0.2 and −2.4, HLE17 −0.3 and −1.7, and r²SCAN −0.6 and −2.5. All were low for oxides with empty d shells, and TASK averaged −0.7 in oxides and fluorides. VASP gives the levels, and our own scripts find the band edges. Any check in GPAW calls Libxc through a wrapper of our own for LAK and HLE17, and makes some of its PAW files afresh."}, "structure": {"origin_choice": 2, "cell": {"a": 5.405, "b": 13.221, "c": 23.186}, "sites": [["Rb", "16g", 0.125, 0.125, 0.4462], ["Cu", "8a", 0.125, 0.125, 0.125], ["V", "8b", 0.125, 0.125, 0.625], ["S", "32h", 0.1073, 0.2801, 0.9286]], "relaxed_in": "r²SCAN+rVV10", "starting_structure": "a measured one from the Crystallography Open Database"}, "values": {"band_gap_in_mTASK_in_eV": 1.83, "excess_of_the_least_direct_gap_over_the_band_gap_in_mTASK_in_eV": 0.21}, "notes_on_the_results": {"notes": ["Band gap in mTASK, by VASP, on the structure that r²SCAN+rVV10 gave: 1.83 eV, indirect, from a point near k = (0.5, 0, 0.15) to the zone-boundary point k = (0, 0, 1). The least direct gap is 2.03 eV, at a point near k = (0.47, 0, 0.02). Here k is in the reciprocal axes of the conventional cell.", "Band gap in r²SCAN+rVV10 itself, by our DFT code in the ground state: 1.45 eV, indirect, from a point near k = (0.51, 0, 0.26) to a point near k = (0, 0, 0.5)."]}, "run_times": {"this_calculation": ["VASP, mTASK ground state and band-edge search (16 atoms, 20 k-points): 9.0 min on 16 vCPUs (AMD EPYC)."]}}